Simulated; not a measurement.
{"formula": "Li3Mg2IrO6", "space_group": "C2/m", "property": "Mössbauer parameters", "of": {"nucleus": "193Ir"}, "method": {"name": "r²SCAN", "program": "dft", "known_error": "These runs use the DFT code's usual PAW data, as the ground state did."}, "notes": ["The hyperfine field rests on the calculated magnetic order, leaves out its orbital and dipolar parts, which can be as large, and isn't given as a value. It has hardly been tested at this nucleus, and may be several times off.", "Spin–orbit coupling is left out, which can move the gradients at and beside Ir. In our tests it moved some heavy elements' by next to nothing, and Bi's in Bi₂Se₃ by over half.", "The gradients are those of the magnetic state, whose order, uneven filling of the orbitals or slight distortion can give a site a gradient or an asymmetry that the structure's symmetry forbids.", "The gradient at Ir depends on how its open d shell is filled, which spin–orbit coupling, left out here, can change. In our tests on four salts of Fe with nearly degenerate d orbitals, the splittings were mostly 1.6 to 3 times too large.", "The remaining notes are on the crystal's structure and ground state.", "The ground state's two gaps alone don't show whether spin–orbit coupling has inverted the bands.", "With spin–orbit coupling a gap in r²SCAN is usually too narrow, unless the bands are inverted, so it needn't be nearer the real one than the gap without.", "The magnetic orders were compared without spin–orbit coupling, which is strong on Ir, and can change which is lowest.", "r²SCAN can choose the wrong magnetic order, or give one to a crystal that really has none."], "caution": "The crystal's structure or ground state is in some doubt; see the notes after the results.", "structure": {"cell": {"a": 5.121, "b": 8.94, "c": 5.092, "beta": 109.22}, "sites": [["Li", "2a", 0, 0, 0], ["Li", "4g", 0, 0.331, 0], ["Mg", "4h", 0, 0.1691, 0.5], ["Ir", "2d", 0, 0.5, 0.5], ["O", "4i", 0.2592, 0, 0.7254], ["O", "8j", 0.2377, 0.3388, 0.7341]], "relaxed_in": "r²SCAN", "starting_structure": "a calculated one, made by putting other elements into a structure from the Materials Project or the Crystallography Open Database and relaxing it with the learned potential PET-OMat"}, "values": {"sites": {"Ir": {"isomer_shift_mm_per_s": -0.02, "quadrupole_splitting_mm_per_s": 3.57, "Vzz_1e21_V_per_m2": 23.1, "asymmetry": 0.01, "Vzz_axis": "towards a neighbouring O", "contact_hyperfine_field_T": null}}}, "ground_state": {"method": "r²SCAN", "program": "dft", "energy_above_hull_meV_per_atom": 12, "magnetic_order": "antiferromagnetic"}, "notes_on_the_results": {"notes": ["The parameters are for atoms at rest. Velocities are for the γ ray of 73 keV. The splitting has the sign of eQVzz, for the ground level's tabulated quadrupole moment Q of +751 mb (Stone, IAEA, INDC(NDS)-0833, 2021).", "At Ir the calculation gives a contact hyperfine field of size 61.0 T.", "By Löwdin's projections in the DFT code, Ir's d orbitals hold 6.82 electrons, and dxy + dx²−y² − (dxz + dyz)/2 − dz² is +0.44, with z along the axis of Vzz. These counts move charge from anions to cations, so they compare only between sites with like neighbours, and to about 0.03 electron. A positive imbalance makes Vzz more positive, but uneven p orbitals, which aren't counted, often outweigh it.", "The isomer shift is against Ir metal, from the density at the nucleus by a straight line that is fitted to the measured shifts of 7 sites. So few sites make the known error itself unsure, and five of them are complex ions, which we calculated in salts of our own choice.", "The remaining notes are on the crystal's structure and ground state.", "Without a U, the gap in r²SCAN of a compound with moments on an open d shell can be several times too narrow.", "By the formula's charges, its Ir has four 5d electrons, and in an octahedron spin–orbit coupling usually leaves such an ion with no moment (J = 0). So the real crystal may well have no moments on Ir, and no order of them. In our tests K₂OsBr₆ and Ba₂YIrO₆ kept their moments even with the coupling, though both are really non-magnetic (Warzanowski et al., doi:10.1103/PhysRevB.108.125120, 2023; and Hammerath et al., arXiv:1707.06027, 2017)."]}, "run_times": {"this_property": ["r²SCAN single point with electric field gradients (24 atoms, 500 k-points, spin-polarised): 36 s on 16 vCPUs (Intel Xeon).", "r²SCAN single point (24 atoms, 500 k-points, spin-polarised): 64 s on 16 vCPUs (Intel Xeon).", "Together these used 27 vCPU-minutes."]}}